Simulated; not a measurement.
{"formula": "LiLa2Fe2Po2O12", "space_group": "P3", "property": "refractive index and optical absorption", "method": {"name": "r²SCAN+U by independent particles, moved to HSE06's gap, without excitons, local fields, phonons or spin–orbit coupling", "program": "dft", "known_error": "We have no test on magnets, and in our tests on 54 other crystals with direct gaps over 1.2 eV, it missed the refractive index measured below the gap by 3% on average."}, "notes": ["HSE06 can hold up moments and open a false gap in a compound that is really a metal, as many with one d electron or a mixed valence are.", "The onsets share the error of HSE06's gap. In our tests on 44 magnetic insulators of 3d metals, HSE06 missed the measured gap, mostly an edge of absorption, by 0.7 eV on average, and was usually too wide.", "The remaining notes are on the crystal's structure and ground state.", "Nearly all the compounds of Po from which the hull is built are copies of like elements' compounds, so a missing competing phase is likelier than usual.", "Without spin–orbit coupling, the gap in r²SCAN+U of a compound of Pb, Bi or Po can be far wider than the real one, as it is in PbTe and Bi₂Te₃.", "r²SCAN+U can choose the wrong magnetic order, or give one to a crystal that really has none."], "caution": "Some of these results are doubtful; see the notes after them.", "structure": {"cell": {"a": 5.406, "c": 10.363}, "sites": [["Li", "1a", 0, 0, -0.0037], ["La", "1b", "1/3", "2/3", 0.0121], ["La", "1b", "1/3", "2/3", 0.5241], ["Fe", "1a", 0, 0, 0.7483], ["Fe", "1c", "2/3", "1/3", 0.2563], ["Po", "1a", 0, 0, 0.2725], ["Po", "1c", "2/3", "1/3", 0.7739], ["O", "3d", 0.3221, 0.0452, 0.1496], ["O", "3d", 0.3418, 0.3055, 0.3701], ["O", "3d", 0.3043, 0.2885, 0.8818], ["O", "3d", 0.3285, 0.0265, 0.6562]], "relaxed_in": "r²SCAN+U (U = 2.5 eV on Fe)", "starting_structure": "a guess, made by putting other elements into another crystal's structure, with its cell estimated from like compounds, by learned potentials and a fit to DFT's volumes"}, "values": {"refractive_index_at_long_wavelengths": 2.22, "electronic_permittivity": 4.91, "refractive_index_at_589_nm": 2.31, "refractive_index_at_589_nm_by_polarisation": {"across c": 2.36, "along c": 2.21}, "birefringence_at_long_wavelengths": 0.112, "birefringence_at_589_nm": 0.153, "abbe_number": null, "onset_of_direct_absorption_at_1_per_μm_eV": 1.33, "onset_above_band_gap_eV": 0.33, "onset_of_direct_absorption_at_10_per_μm_eV": 2.93, "direct_absorption_at_589_nm_per_μm": 0.44, "efficiency_of_an_ideal_solar_cell_0.5_μm_thick_by_direct_absorption_percent": 14.7}, "ground_state": {"method": "r²SCAN+U", "program": "dft", "energy_above_hull_meV_per_atom": 78, "magnetic_order": "ferromagnetic", "kind_of_order_is_decided_in_this_method": false}, "notes_on_the_results": {"notes": ["Every transition is moved up by 0.62 eV, which makes the least direct gap 1.11 eV, as in HSE06. The band gap in HSE06 is 1.00 eV, and without phonons nothing is absorbed between the two.", "The transition across r²SCAN+U's least direct gap, at A, is forbidden or nearly so: its Kane energy 2|p|²/m is under 0.01 eV. The first transition at that point whose mean Kane energy is 1 eV or more lies 2.24 eV higher.", "Some polarisation reaches 1 per μm at 1.15 eV, and at 1.38 eV all of them do, a spread of 0.23 eV. By axis, it is first reached at 1.15 eV across c and 1.29 eV along c. In between, the strongest absorption falls back to 0.72 per μm, at 1.27 eV.", "Up to 8 eV, the mean ε₂, smoothed by 0.1 eV, has peaks of 0.76 at 1.4 eV, 3.3 at 3.0 eV, 4.8 at 5.9 eV and 5.9 at 7.3 eV.", "Light of 589 nm lies above the direct gap, so the index there is the real part of a complex one, which we haven't tested and which can change fast with the wavelength. The mean index rises by 0.1954 from 656 to 486 nm, for an Abbe number of 6.7, which doesn't count, since the crystal absorbs at or near those wavelengths.", "Sunlight (AM1.5G) offers 48.3 mA/cm² above the band gap of 1.00 eV, of which a film 500 nm thick on a mirror, with no reflection at its front, absorbs 23.1 by direct transitions. With only the radiative loss of a perfect absorber with that gap, a film's efficiency would be 14.7%. That is as uncertain as the absorption near the edge.", "The shift exceeds the gap that it corrects, so the strength of the absorption near the edge is uncertain. Where that absorption is strong, the index is uncertain too, even at long wavelengths. In a magnet one shift for all transitions is crude, and those within an ion's own shell, which colour many such crystals, are missing. If p, d or f levels of Po form a band edge, spin–orbit coupling mixes them, which can brighten a weak or forbidden transition, though not one that parity forbids, and can shrink the spread between polarisations. r²SCAN+U misplaces the f levels of La, so the transitions from or to them are unreliable.", "The remaining notes are on the crystal's structure and ground state.", "The magnetic order is undecided, since the lowest states are too close to rank with confidence."]}, "run_times": {"this_property": ["HSE06 single point with band energies, 2 runs (19 atoms, 32 k-points, bands at 2 k-points, spin-polarised): 3.0 to 3.5 min each on 16 vCPUs (Intel Xeon).", "PBEsol+U single point, 2 runs (19 atoms, 12 k-points, spin-polarised): 11 to 13 s each on 4 vCPUs (Intel Xeon).", "PBEsol+U search for the lowest filling of the orbitals (19 atoms, 12 k-points, spin-polarised, light settings): 21 s on 4 vCPUs (Intel Xeon).", "r²SCAN+U single point with independent-particle optics, 2 runs (19 atoms, 192 k-points, spin-polarised): 75 s (1 k-point for the optics, 57 empty bands) and 31 min (91 empty bands, k·p interpolation between the k-points) on 16 vCPUs (Intel Xeon).", "Together these used 10 vCPU-hours."]}}